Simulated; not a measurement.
{"formula": "W3Mo", "space_group": "Immm", "property": "relaxed structure and formation energy", "method": {"name": "r²SCAN", "program": "dft", "known_error": "On alloys and other crystals with few anions or none in our tests, it missed measured formation enthalpies by 0.05 eV per atom and volumes by 1.5% on average. Its competing phases and elements may have used one too. Put on one zero, their energies agreed within 0.13 meV per atom in nine of ten, but about one magnetic run in fifty ended in another state."}, "notes": ["A learned potential took the relaxation's first steps, and DFT finished it. No distortion of lower symmetry was looked for, except any that an order of spins or orbitals brings, so the crystal may be unstable against one.", "The values with spin–orbit coupling rest on a further run, with no atom moved. All the others leave it out.", "The hull is built from a list of measured and predicted phases of these elements, in the same method. Most of those were relaxed by a learned potential and then loosely by DFT, which in a few left the potential's cell as it was.", "In our tests the cohesive energies of 22 transition metals missed by 0.4 eV per atom on average, and a compound carries its elements' errors in proportion.", "The states at the Fermi level are averaged over about 0.1 eV.", "A label such as W1 counts that element's sites, in the structure's order.", "The formation energy is relative to bcc W and bcc Mo."], "values": {"formation_energy_eV_per_atom": -0.002, "energy_above_hull_meV_per_atom": 2, "cohesive_energy_eV_per_atom": 7.39, "band_gap_eV": 0.0, "states_at_fermi_level_per_eV_per_atom": 0.4, "unenhanced_sommerfeld_coefficient_mJ_per_K2_per_mol_of_atoms": 0.95, "density_g_per_cm3": 16.97, "volume_Å3_per_atom": 15.84, "magnetic_order": "none", "formation_energy_with_spin_orbit_eV_per_atom": 0.005, "band_gap_with_spin_orbit_eV": 0.0, "states_at_fermi_level_with_spin_orbit_per_eV_per_atom": 0.38, "dimensions_of_bonding": 3, "is_polar": false, "nearest_neighbours_Å": {"W–Mo": 2.74}, "neighbours": {"W1": "4 Mo at 2.74 Å and 10 W (4 at 2.74 and 6 at 3.16 Å)", "W2": "4 Mo (2 at 2.74 and 2 at 3.17 Å) and 10 W (6 at 2.74 and 4 at 3.16 Å)", "Mo": "12 W (8 at 2.74 and 4 at 3.17 Å) and 2 Mo at 3.16 Å"}, "lowest_mixture_of_other_formulas": [{"formula": "W7Mo", "space_group": "R-3m", "share_of_atoms": 0.667, "formation_energy_eV_per_atom": -0.003, "structure_is_from": "Alexandria"}, {"formula": "WMo", "space_group": "Pm-3m", "share_of_atoms": 0.333, "formation_energy_eV_per_atom": -0.008, "structure_is_from": "OQMD"}], "energy_above_that_mixture_meV_per_atom": 2}, "structure": {"cell": {"a": 3.164, "b": 4.476, "c": 8.95}, "sites": [["W", "2a", 0, 0, 0], ["W", "4j", 0.5, 0, 0.2501], ["Mo", "2c", 0.5, 0.5, 0]], "relaxed_in": "r²SCAN", "before_relaxation": {"source": "a calculated one from the Alexandria database", "space_group": "Immm", "cell": {"a": 3.177, "b": 4.493, "c": 9.01}, "sites": [["W", "2a", 0, 0, 0], ["W", "4j", 0.5, 0, 0.25], ["Mo", "2c", 0.5, 0.5, 0]]}}, "notes_on_the_results": {"notes": ["Another structure of this formula, one from OQMD in space group Fm-3m, is level with the crystal, and has nearly the same volume.", "No lower state came from starting with parallel or opposed spins."]}, "run_times": {"relaxation_and_ground_state": ["The learned potential PET-MAD, first guess at the structure, which DFT may not use (4 atoms): 10 s on 4 vCPUs (Intel Xeon).", "r²SCAN single point, 11 runs: from 4 s (4 atoms, 135 k-points, spin-polarised) to 25 s (8 atoms, 288 k-points, spin-polarised, light settings) on 4 vCPUs, summing to 2.1 min.", "r²SCAN relaxation (4 atoms, 648 k-points, 6 steps): 6 s on 4 vCPUs (AMD EPYC).", "r²SCAN relaxation (4 atoms, 3,456 k-points, 7 steps): 10 s on 16 vCPUs (AMD EPYC).", "r²SCAN single point with band energies (4 atoms, 800 k-points, bands at 520 k-points): 16 s on 4 vCPUs (AMD EPYC).", "r²SCAN single point with density of states (4 atoms, 3,087 k-points): 9 s on 16 vCPUs (AMD EPYC).", "r²SCAN+SOC single point with density of states (4 atoms, 3,087 k-points): 19 s on 16 vCPUs (AMD EPYC).", "Together these used 21 vCPU-minutes."]}}